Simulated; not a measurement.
{"formula": "Zr5Al3C", "space_group": "P6_3/mcm", "property": "a calculation that gave no result", "of": {"calculation": "a core-hole calculation", "settings": {"element": "Zr", "functional": "hse06"}}, "method": {"name": "a core-hole calculation in HSE06, for the crystal as relaxed in r²SCAN", "program": "dft"}, "structure": {"cell": {"a": 8.317, "c": 5.628}, "sites": [["Zr", "4d", "1/3", "2/3", 0], ["Zr", "6g", 0.223, 0, 0.25], ["Al", "6g", 0.5992, 0, 0.25], ["C", "2b", 0, 0, 0]], "relaxed_in": "r²SCAN", "starting_structure": "a calculated one from the Materials Project"}, "ground_state": {"method": "r²SCAN", "program": "dft", "energy_above_hull_meV_per_atom": 61, "magnetic_order": "none"}, "notes_on_the_results": {"notes": ["The DFT code gave no binding energy, since with the hole the supercell's moments or occupations changed by more than it allows for a hole."]}, "run_times": {"this_calculation": ["HSE06 single point (18 atoms, 108 k-points): 60 s on 16 vCPUs (AMD EPYC).", "HSE06 ΔSCF core-level binding energy from a ground state and a spin-polarised core-hole run, with its final state rejected (72 atoms, 3×3×3 k-mesh): 2.3 h on 32 vCPUs (Intel Xeon).", "Together these used 75 vCPU-hours."]}}